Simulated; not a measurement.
{"formula": "Mn2V3O8", "space_group": "C2/m", "property": "magnetic ordering temperature, exchange couplings and magnons", "method": {"name": "r²SCAN+U (U = 1.7 eV on Mn and 1 eV on V) fit to collinear orders' energies, with a classical Monte Carlo", "program": "The DFT code and UppASD 6.0.2", "known_error": "On oxides and fluorides with a U it was mostly too low, and came within a quarter of the measured ordering temperature for 7 of 9 in our first test but only 1 of 11 in a second, where it gave 0.1 to 2 times the measured one, and it was far too high for a ferromagnetic iodide."}, "notes": ["These values belong to the calculated collinear order, which may well not be the real one, and another order would have others.", "The couplings are from the energies of collinear orders, with the relaxed crystal held. 25 runs were made, in cells of up to 26 atoms. The k-meshes have 72 to 135 points.", "The Curie–Weiss temperature is much rougher than an ordering temperature, and can have the wrong sign where couplings compete.", "A coupling's neighbours are the number of such pairs that an atom of its first site has, on average.", "With a U the couplings and magnons may still be too strong. Classical spins order too low, which can hide that in the temperature.", "An element's sites are numbered as they come in the structure.", "The remaining notes are on the crystal's structure and ground state.", "In our tests on oxides, the gap in r²SCAN with a U missed measured ones by 0.5 eV on average, and was about as often too wide as too narrow.", "r²SCAN+U can choose the wrong magnetic order, or give one to a crystal that really has none."], "caution": "Some of these results are doubtful; see the notes after them.", "values": {"neel_temperature_K": null, "mean_field_temperature_K": null, "curie_weiss_temperature_K": 42, "model_keeps_the_order": null, "magnon_bandwidth_meV": null, "mean_spins_with_what_they_induce_μB": {"Mn": 5.0, "V1": 1.0, "V2": 1.0}, "chief_couplings": [{"pair": "V2–V2", "distance_Å": 2.71, "neighbours": 1, "spins": "opposed", "J_meV": -42.8}, {"pair": "V2–V2", "distance_Å": 3.26, "neighbours": 1, "spins": "parallel", "J_meV": 3.6}, {"pair": "V2–V2", "distance_Å": 4.83, "neighbours": 2, "spins": "parallel", "J_meV": -1.8}, {"pair": "V1–V2", "distance_Å": 2.92, "neighbours": 4, "spins": "parallel", "J_meV": 2.8}, {"pair": "V1–V2", "distance_Å": 4.97, "neighbours": 4, "spins": "opposed", "J_meV": 0.5}, {"pair": "Mn–V2", "distance_Å": 3.24, "neighbours": 2, "spins": "parallel", "J_meV": 2.9}, {"pair": "Mn–V2", "distance_Å": 3.49, "neighbours": 2, "spins": "half opposed", "J_meV": 8.9}, {"pair": "Mn–V2", "distance_Å": 3.6, "neighbours": 2, "spins": "half opposed", "J_meV": -5.2}, {"pair": "Mn–V1", "distance_Å": 3.28, "neighbours": 1, "spins": "parallel", "J_meV": 0.7}, {"pair": "Mn–V1", "distance_Å": 4.06, "neighbours": 1, "spins": "parallel", "J_meV": 6.6}, {"pair": "Mn–Mn", "distance_Å": 3.5, "neighbours": 2, "spins": "half opposed", "J_meV": 1.1}, {"pair": "Mn–Mn", "distance_Å": 4.43, "neighbours": 1, "spins": "opposed", "J_meV": 2.0}, {"pair": "V1–V1", "distance_Å": 4.83, "neighbours": 2, "spins": "parallel", "J_meV": 3.4}]}, "structure": {"cell": {"a": 10.594, "b": 5.975, "c": 4.832, "beta": 111.08}, "sites": [["Mn", "4i", 0.2763, 0, 0.8408], ["V", "2a", 0, 0, 0], ["V", "4h", 0, 0.2732, 0.5], ["O", "4i", 0.1025, 0, 0.3977], ["O", "4i", 0.3945, 0, 0.5764], ["O", "8j", 0.1128, 0.2244, 0.8907]], "relaxed_in": "r²SCAN+U (U = 1.7 eV on Mn and 1 eV on V)", "starting_structure": "a calculated one from the Alexandria database"}, "ground_state": {"method": "r²SCAN+U", "program": "dft", "energy_above_hull_meV_per_atom": 27, "magnetic_order": "antiferromagnetic"}, "notes_on_the_results": {"notes": ["They are fitted to E = −Σ J e·e over pairs of unit vectors, so a positive J favours parallel spins. There are 16 couplings, out to 5.0 Å, which take in those of longer bonds. Of the couplings, 3 are too small to tell from none, and taken as none. The fit misses the energies by 0.46 meV per spin, where those energies span 39 meV per spin. So large a misfit could hide weak couplings that matter, so the results are rough.", "All of one atom's couplings add up to: Mn +11.1, V1 +30.3, V2 +53.1 meV. In such a sum each counts as positive where it favours this order. In the model, parallel spins lie 12 meV per spin above this order, with the structure held.", "Cooled in UppASD, the model ends in a spiral or canted state, 0.92 meV per spin below this order. That gain is 5.5% of the cooled state's energy. In that state the Mn–V2 pairs at 3.49 Å that are opposed in this order have a mean cosine of +0.10, and the Mn–V2 pairs at 3.49 Å that are parallel in this order have a mean cosine of +0.07. The gain is under twice what the fit misses its own energies by, so it doesn't show which state is really lower.", "In a classical Monte Carlo (UppASD) the cooled state orders at 42 K, against 196 K in mean field. Since that state isn't the collinear order that was calculated, neither of its temperatures is given as a value.", "With the same couplings, quantum spins that all had one S would have mean-field and Curie–Weiss temperatures (S + 1)/S times as large as these classical ones. But the model's moments differ in size, and if the real spins do too, no such factor holds."]}, "run_times": {"this_property": ["r²SCAN+U single point, 20 runs (spin-polarised): from 16 s (26 atoms, 72 k-points) to 45 s (26 atoms, 75 k-points) on 16 vCPUs (AMD EPYC), summing to 7.6 min.", "r²SCAN+U single point, 5 runs (13 atoms, 135 k-points, spin-polarised): 24 to 43 s each on 4 vCPUs (AMD EPYC), summing to 2.5 min.", "UppASD, classical Heisenberg Monte Carlo temperature scan with the model's ground state (10 spins and 64 couplings per cell, supercells of some thousands of spins): 44 s on 16 vCPUs (AMD EPYC).", "Together these used 2.4 vCPU-hours."]}}